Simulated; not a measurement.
{"formula": "CaPtAs2", "space_group": "P2/m", "property": "Bader charges", "method": {"name": "r²SCAN, with Bader's analysis of the density", "program": "our DFT code", "known_error": "In our tests on over 100 crystals, our DFT code's and VASP's mean charges of an element differed by 0.01 e in the median, and by about 0.3 e at most, in perchlorates, where our DFT code's match a calculation with all the electrons."}, "notes": ["A Bader charge is not an oxidation state: in a salt it's usually smaller, and in an alloy it also counts how the atoms share the space.", "Our own script averages the atoms' charges, and gives any maximum of the density on a bond between two like atoms of a non-metal or metalloid to those atoms.", "Electrons between the atoms, as in an electride, count as an atom's unless the density has a maximum there.", "The values leave out spin–orbit coupling."], "structure": {"cell": {"a": 4.747, "b": 3.977, "c": 4.681, "beta": 99.86}, "sites": [["Ca", "1a", 0, 0, 0], ["Pt", "1g", 0.5, 0, 0.5], ["As", "2n", 0.2463, 0.5, 0.6507]], "relaxed_in": "r²SCAN", "starting_structure": "a calculated one from the Alexandria database"}, "values": {"mean_charges_e": {"Ca": 1.45, "Pt": -0.67, "As": -0.39}, "mean_basin_volumes_Å3": {"Ca": 13.8, "Pt": 25.6, "As": 23.8}}, "ground_state": {"method": "r²SCAN", "program": "our DFT code", "energy_above_hull_meV_per_atom": 77, "magnetic_order": "none"}, "run_times": {"this_property": ["Our DFT code, r²SCAN single point with Bader charges (4 atoms, 2,420 k-points): 15 s on 16 vCPUs (AMD EPYC)."]}}